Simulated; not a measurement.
{"formula": "ScCd2Sn", "space_group": "P4/mmm", "property": "electric field gradients and quadrupole couplings", "method": {"name": "r²SCAN", "program": "dft", "known_error": "In our tests on 74 crystals, 83 quadrupole couplings of various elements lay typically 10% from the measured ones, and within 25% four times in five, though small ones can be far off."}, "notes": ["The gradients are for atoms at rest. Vzz is the tensor's principal value of largest size. A coupling is the size of eQVzz/h, for the isotope's tabulated quadrupole moment Q (Stone, IAEA, INDC(NDS)-0833, 2021).", "Spin–orbit coupling is left out, which can move the gradients at and beside Sn. In our tests it moved some heavy elements' by next to nothing, and Bi's in Bi₂Se₃ by over half."], "caution": "Some of these results are doubtful; see the notes after them.", "values": {"sites": {"Sc": {"Vzz_1e21_V_per_m2": 0.61, "asymmetry": 0.0, "Vzz_axis": "along c", "isotope": "45Sc", "quadrupole_coupling_size_MHz": 3.26, "highest_NQR_line_MHz": 0.699}, "Cd": {"Vzz_1e21_V_per_m2": 5.38, "asymmetry": 0.7}, "Sn": {"Vzz_1e21_V_per_m2": 21.6, "asymmetry": 0.0}}}, "structure": {"cell": {"a": 4.318, "c": 4.661}, "sites": [["Sc", "1a", 0, 0, 0], ["Cd", "2e", 0, 0.5, 0.5], ["Sn", "1c", 0.5, 0.5, 0]], "relaxed_in": "r²SCAN", "starting_structure": "a calculated one from the Open Quantum Materials Database"}, "ground_state": {"method": "r²SCAN", "program": "dft", "energy_above_hull_meV_per_atom": 0, "magnetic_order": "none"}, "notes_on_the_results": {"notes": ["At Cd and Sn, a coarser mesh of k-points may change the gradient by up to a quarter, or by 0.04 × 10²¹ V/m² where it is small."]}, "run_times": {"this_property": ["r²SCAN single point with electric field gradients (4 atoms, 11,552 k-points): 17 s on 16 vCPUs (Intel Xeon).", "r²SCAN single point with electric field gradients (4 atoms, 4,608 k-points): 35 s on 4 vCPUs (Intel Xeon).", "Together these used 6.9 vCPU-minutes."]}}